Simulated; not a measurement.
{"formula": "Y2NiIr3", "space_group": "R-3m", "property": "Bader charges", "method": {"name": "r²SCAN, with Bader's analysis of the density", "program": "our DFT code", "known_error": "In our tests on over 100 crystals, our DFT code's and VASP's mean charges of an element differed by 0.01 e in the median, and by about 0.3 e at most, in perchlorates, where our DFT code's match a calculation with all the electrons."}, "notes": ["A Bader charge is not an oxidation state: in a salt it's usually smaller, and in an alloy it also counts how the atoms share the space.", "Our own script averages the atoms' charges, and gives any maximum of the density on a bond between two like atoms of a non-metal or metalloid to those atoms.", "Electrons between the atoms, as in an electride, count as an atom's unless the density has a maximum there.", "The values leave out spin–orbit coupling."], "values": {"mean_charges_e": {"Y": 1.68, "Ni": -0.16, "Ir": -1.07}, "mean_basin_volumes_Å3": {"Y": 13.9, "Ni": 13.0, "Ir": 20.6}}, "structure": {"cell": {"a": 5.362, "c": 12.364}, "sites": [["Y", "6c", 0, 0, 0.374], ["Ni", "3a", 0, 0, 0], ["Ir", "9d", 0.5, 0, 0.5]], "relaxed_in": "r²SCAN", "starting_structure": "a calculated one from the Alexandria database"}, "ground_state": {"method": "r²SCAN", "program": "our DFT code", "energy_above_hull_meV_per_atom": 0, "magnetic_order": "none"}, "run_times": {"this_property": ["Our DFT code, r²SCAN single point with Bader charges (6 atoms, 1,024 k-points): 18 s on 4 vCPUs (AMD EPYC)."]}}